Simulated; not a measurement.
{"formula": "Lu3AlO6", "space_group": "R-3", "property": "lattice thermal conductivity", "of": {"temperature_K": 600}, "method": {"name": "the phonons' Boltzmann equation with three-phonon, four-phonon and isotope scattering, and wave-like tunnelling between branches, on forces from r²SCAN", "program": "The DFT code, phono3py 4.13 and FourPhonon 1.3, with our own scripts for the force constants", "known_error": "In our test of r²SCAN near 300 K on 44 crystals that are bonded in three dimensions, it lay typically 13% above single crystals' measured values and 50% above polycrystals', and one in ten was off by a factor of 2."}, "notes": ["The crystal is taken as perfectly ordered, and any mixing of its elements on one kind of site, as in a solid solution, would usually lower the conductivity, and greatly if their masses differ widely.", "The conductivity is a mean over directions, for the perfect lattice as it is at 0 K, whether or not that survives to this temperature.", "The force constants were fitted to the forces in 70 randomly displaced supercells, with Born charges found by perturbation theory with r²SCAN.", "The strongest bonds set the cubic forces' share, which says little of a loosely held atom.", "The carriers' medians are weighted by the heat that each mode carries, and that of the free path needn't be the product of the other two. These medians follow whichever modes still carry the heat, so more scattering can raise them.", "Branches are counted from the lowest at each wavevector.", "The phonons' mesh has 375 wavevectors, and a listed mode's share of the heat is that of all its equivalent wavevectors together. The modes nearest Γ also stand for the longer waves that the mesh misses, so their shares, and those of the lowest frequencies, depend on the mesh.", "Tunnelling between branches is in the conductivity, and is left out of the shares of the heat and of the medians.", "The grains' walls are taken to scatter every phonon. The values by axis within one grain have the bulk crystal's tunnelling.", "Wavevectors q are in the reciprocal axes of the conventional cell.", "The remaining notes are on the crystal's structure and ground state.", "The gap in r²SCAN is typically 20 to 30% too narrow, by our tests."], "values": {"conductivity_W_per_m_K": 5.2, "conductivity_by_axis_W_per_m_K": {"a": 5.5, "b": 5.5, "c": 4.8}, "isotopically_pure_conductivity_W_per_m_K": 5.2, "conductivity_in_100_nm_grains_W_per_m_K": 3.5, "conductivity_by_axis_within_one_100_nm_grain_W_per_m_K": {"a": 3.6, "b": 3.6, "c": 3.1}, "frequency_below_which_heat_is_carried_in_100_nm_grains_cm-1": {"50%": 64, "90%": 152}, "percent_of_heat_by_the_lowest_three_branches_in_100_nm_grains": 75, "lattice_thermal_diffusivity_mm2_per_s": 1.7, "isochoric_heat_capacity_MJ_per_m3_K": 3.12, "heat_carriers": {"median_free_path_nm": 52, "median_speed_km_per_s": 2.9, "median_lifetime_ps": 15, "percent_of_heat_capacity_that_carries_half_the_heat": 0.43}, "frequency_below_which_heat_is_carried_cm-1": {"50%": 56, "90%": 121}, "percent_of_heat_by_frequency_cm-1": {"0 to 40": 28, "40 to 60": 29, "60 to 80": 19, "80 to 100": 10, "100 to 120": 4, "120 to 140": 2, "140 to 160": 2, "160 to 180": 1, "over 180": 4}, "percent_of_heat_by_branch": {"1": 24, "2": 31, "3": 28, "4": 2, "5": 2, "6": 1, "7 to 60": 11}, "modes_that_carry_the_most_heat": [{"branch": 3, "at": "q = (1/5, 0, 0)", "equivalent_wavevectors": 6, "frequency_cm-1": 50, "speed_km_per_s": 5.7, "lifetime_ps": 22, "percent_of_heat": 8.3}, {"branch": 2, "at": "q = (1/5, 0, 0)", "equivalent_wavevectors": 6, "frequency_cm-1": 29, "speed_km_per_s": 3.4, "lifetime_ps": 46, "percent_of_heat": 6.0}, {"branch": 3, "at": "q = (0, 1/5, 1/5)", "equivalent_wavevectors": 6, "frequency_cm-1": 61, "speed_km_per_s": 5.5, "lifetime_ps": 19, "percent_of_heat": 5.2}, {"branch": 2, "at": "q = (1/5, 0, 1/5)", "equivalent_wavevectors": 6, "frequency_cm-1": 35, "speed_km_per_s": 3.3, "lifetime_ps": 36, "percent_of_heat": 3.7}, {"branch": 3, "at": "q = (1/5, 0, 1/5)", "equivalent_wavevectors": 6, "frequency_cm-1": 59, "speed_km_per_s": 5.4, "lifetime_ps": 13, "percent_of_heat": 3.3}, {"branch": 1, "at": "q = (1/5, 0, 0)", "equivalent_wavevectors": 6, "frequency_cm-1": 23, "speed_km_per_s": 2.7, "lifetime_ps": 37, "percent_of_heat": 3.1}, {"branch": 1, "at": "q = (1/5, 0, 1/5)", "equivalent_wavevectors": 6, "frequency_cm-1": 30, "speed_km_per_s": 2.8, "lifetime_ps": 41, "percent_of_heat": 3.0}, {"branch": 3, "at": "q = (0, 0, 1/5)", "equivalent_wavevectors": 2, "frequency_cm-1": 33, "speed_km_per_s": 5.1, "lifetime_ps": 40, "percent_of_heat": 3.0}], "heat_capacity_weighted_anharmonic_linewidth_percent_of_frequency": 3.4, "cubic_forces_at_classical_thermal_displacements_percent_of_harmonic": 19, "four_phonon_percent_of_heat_carrying_phonons_scattering": 4, "tunnelling_percent_of_conductivity": 12}, "structure": {"cell": {"a": 9.06, "c": 10.428}, "sites": [["Lu", "18f", 0.0418, 0.2679, 0.2034], ["Al", "3a", 0, 0, 0], ["Al", "3b", 0, 0, 0.5], ["O", "18f", 0.0274, 0.1818, 0.8888], ["O", "18f", 0.0272, 0.1975, 0.4028]], "relaxed_in": "r²SCAN", "starting_structure": "a calculated one from the Materials Project"}, "ground_state": {"method": "r²SCAN", "program": "dft", "energy_above_hull_meV_per_atom": 33, "magnetic_order": "none"}, "notes_on_the_results": {"notes": ["The conductivity would be 4% higher without four-phonon scattering, and unchanged in the relaxation-time approximation.", "Our own correction for the longest sound waves, which phono3py's mesh samples poorly, gives 16% of the conductivity.", "Tunnelling isn't calculated again for the mean values without four-phonon scattering, with one isotope of each element and in grains, but is held at 0.61 W/(m K).", "By the fitted force constants, the lowest optical mode at Γ is 96 cm⁻¹, with 91% of its kinetic energy on Lu; and the lowest mode of the waves that double the cell, at q = (1/2, 0, 1/2), is 68 cm⁻¹, with 88% of its kinetic energy on Lu.", "A separate calculation of its harmonic spectrum, by frozen waves, found no imaginary mode at its own wavevectors."]}, "run_times": {"this_property": ["Drawing of randomly displaced supercells: 2 s on 4 vCPUs (Intel Xeon).", "r²SCAN single point, 68 runs: from 11 s (80 atoms, 4 k-points) to 49 s (100 atoms, 2×2×2 k-mesh) on 16 vCPUs (AMD EPYC), summing to 23 min.", "r²SCAN single point, 6 runs (60 atoms, 4 k-points): 22 to 26 s each on 4 vCPUs (AMD EPYC), summing to 2.4 min.", "r²SCAN DFPT permittivity and Born charges with their ground state (20 atoms, 54 k-points, further k-points of its own for the field's response): 21 s on 4 vCPUs (AMD EPYC 9R45).", "phono3py and FourPhonon, phonon Boltzmann transport with three-phonon scattering and randomly sampled four-phonon processes, after a fit of force constants to given forces (20 atoms, 375 three-phonon q-points): 5.0 min on 16 vCPUs (AMD EPYC).", "Together these used 7.7 vCPU-hours."]}}